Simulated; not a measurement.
{"formula": "BaMg10Au2", "space_group": "Fmmm", "property": "optical response and colour of a metal", "method": {"name": "r²SCAN", "program": "dft", "known_error": "In our tests on 21 metals, its reflectance near 633 nm missed the measured one by 4 percentage points in the median, but by 19 to 28 in copper, TiN and AuAl₂, and in an earlier test by 38 in VN."}, "notes": ["The spectrum is that of independent particles, without local fields or spin–orbit coupling. The free electrons' damping isn't calculated, but taken as 0.1 eV. The transitions between bands are smeared by 0.1 eV, and their lifetimes, which would smooth peaks and dips, are left out.", "A reflectance is a flat surface's at normal incidence, and the colour is that of its mirror reflection in daylight. They and ε are means over polarisations. The film is free-standing and has that mean ε, and the sunlight is AM1.5G. The sphere is far smaller than the wavelength, and a value for a range is a mean over photon energy.", "The lowest plasmon is taken as the first energy at which ε₁ rises through zero with an ε₂ under 2, or under 5 if that zero is sharp. The strongest peak of energy loss can lie far higher. Over 8 eV ε₁ often grazes zero, so the plasmon can be many eV wide, and another zero could have counted. Its energy hasn't been tested against measurement."], "values": {"unscreened_plasma_energy_of_free_electrons_eV": 4.46, "least_unscreened_plasma_energy_over_polarisations_eV": 3.69, "polarisation_of_plasmon_and_onset": "along a", "lowest_plasmon_eV": 9.81, "interband_onset_eV": null, "reflectance_percent": {"450 nm": 74, "550 nm": 77, "633 nm": 78, "650 nm": 78}, "permittivity_at_633_nm": {"ε1": -19, "ε2": 15}, "interband_ε2": {"0.5 eV": 145, "0.75 eV": 72, "1 eV": 39, "1.25 eV": 35, "1.5 eV": 27, "2 eV": 14, "3 eV": 6.0, "5 eV": 2.1}, "plasmonic_quality_−ε1/ε2_at_633_nm": 1.3, "colour_CIELAB": {"L*": 90, "a*": -1, "b*": 2, "C*": 2}, "sunlight_absorbed_by_an_opaque_piece_percent": 22, "daylight_through_a_10_nm_film_percent": 27, "width_of_hyperbolic_range_eV": 0.0, "absorption_of_a_small_sphere_in_water_um2_per_um3": {"400 to 700 nm": 15, "700 to 1350 nm": 2.8}, "mean_interband_ε2_from_800_to_2500_nm": 56}, "structure": {"cell": {"a": 5.785, "b": 14.207, "c": 14.76}, "sites": [["Ba", "4a", 0, 0, 0], ["Mg", "8e", 0.25, 0.25, 0], ["Mg", "16m", 0, 0.1064, 0.3805], ["Mg", "16m", 0, 0.1669, 0.1825], ["Au", "8d", 0.25, 0, 0.25]], "relaxed_in": "r²SCAN", "starting_structure": "a calculated one from the Alexandria database"}, "ground_state": {"method": "r²SCAN", "program": "dft", "energy_above_hull_meV_per_atom": 79, "magnetic_order": "none"}, "notes_on_the_results": {"notes": ["The free electrons' plasma energy is 4.46 eV (5.0 along a, 4.6 along b and 3.7 along c). The plasmon is given for light polarised along a, where the crystal conducts best. With the transitions between bands, the lowest plasmon lies at 9.81 eV, where that polarisation's ε₁ rises through zero and ε₂, with the free electrons' part, is 0.53.", "For light polarised along a, the ε₂ of the transitions between bands is already over 1 at 0.3 eV, the lowest energy that is looked at, so no onset is given. A clear window, in which it stays under 1 just above the plasmon, is looked for only where the plasmon lies under 5 eV.", "At 633 nm, depending on the polarisation, it reflects 79% along a, 79% along b and 76% along c, a contrast of 2 points by the unrounded values.", "The absorption of a small sphere of it in water has no strong, clear peak between 0.5 and 5 eV, but rises to 234 μm² per μm³ by 5 eV. The sphere's plasmon needs ε₁ near −3.5 and a small ε₂."]}, "run_times": {"this_property": ["r²SCAN single point with independent-particle optics (13 atoms, 180 k-points, 90-point k-mesh for the optics, 167 bands, k·p interpolation between the k-points): 3.5 min on 4 vCPUs (Intel Xeon)."]}}